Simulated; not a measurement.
{"material": "amorphous Al₃₂Ge₇Te₆₁ oxide", "nominal_atomic_percent": {"Al": 11.27, "Ge": 2.46, "O": 64.79, "Te": 21.48}, "how_its_cells_were_made": "The learned potential PET-MAD-S 1.6 cooled 6 melts of about 100 atoms (starting temperature 3100 to 3400 K) at 69 to 75 K/ps, with its pressure corrected to DFT's, to 45% of their starting temperature, and then to 300 K in a few ps. VASP, in r²SCAN+rVV10 without spin, then relaxed each glass's atoms and volume at 0 K. Springs kept the hot anions from pairing. So fast a quench leaves more disorder than a real glass has, and the composition may really crystallise or unmix.", "cell": "Number 4 of 6. One cell's values scatter about the glass's.", "atoms_in_the_cell": {"Al": 12, "Ge": 3, "O": 66, "Te": 21}, "structure": {"method": "A learned potential's quench, last relaxed in r²SCAN+rVV10 by our DFT code.", "cubic_cell_side_angstrom": 11.503, "positions_angstrom": {"Al": [[3.74, 7.13, 6.06], [8.09, 9.72, 8.69], [7.98, 7.27, 3.83], [10.61, 9.46, 3.79], [2.18, 1.44, 7.61], [10.83, 6.66, 10.44], [0.45, 3.0, 5.63], [9.89, 0.09, 10.59], [9.47, 0.76, 4.67], [3.45, 0.35, 5.19], [2.29, 9.25, 3.78], [8.62, 6.63, 8.51]], "Ge": [[1.92, 6.63, 8.72], [2.94, 3.94, 9.73], [4.07, 9.45, 1.48]], "O": [[4.11, 4.16, 3.03], [9.59, 5.72, 9.67], [10.66, 10.89, 4.93], [4.77, 8.42, 6.86], [9.17, 5.9, 4.56], [2.08, 11.25, 6.33], [4.48, 11.26, 1.96], [8.97, 3.15, 7.78], [0.35, 5.86, 0.16], [10.33, 4.14, 2.66], [11.06, 3.25, 0.07], [6.87, 5.83, 3.13], [9.53, 8.29, 4.6], [7.03, 8.71, 3.08], [8.84, 7.08, 2.16], [2.22, 7.0, 7.04], [2.77, 8.77, 5.42], [10.13, 8.02, 11.32], [3.94, 1.66, 3.94], [4.5, 4.73, 9.53], [8.05, 11.11, 4.51], [9.34, 0.86, 6.48], [7.93, 8.07, 9.08], [9.29, 9.78, 7.34], [6.2, 3.0, 8.23], [5.61, 2.54, 10.83], [10.73, 2.15, 4.63], [4.8, 5.78, 6.65], [7.15, 2.27, 5.77], [7.37, 11.14, 1.77], [3.41, 1.8, 6.34], [11.22, 10.53, 11.07], [3.39, 7.22, 9.45], [3.85, 9.88, 10.05], [6.66, 7.23, 0.6], [10.48, 1.25, 9.35], [2.31, 10.16, 1.37], [10.15, 9.79, 2.1], [3.76, 8.6, 2.99], [0.51, 7.37, 9.33], [1.89, 3.42, 4.69], [2.53, 11.05, 3.81], [2.23, 5.95, 2.01], [6.71, 2.54, 1.95], [4.88, 10.98, 5.71], [2.52, 3.95, 11.45], [10.94, 4.48, 5.53], [3.47, 6.33, 4.49], [8.7, 1.62, 3.27], [0.73, 2.26, 7.15], [8.52, 10.83, 9.92], [3.68, 8.01, 0.41], [6.99, 7.17, 5.43], [2.37, 0.04, 8.76], [1.77, 4.88, 8.87], [9.66, 0.97, 0.61], [3.0, 0.84, 11.42], [5.67, 9.52, 0.58], [5.53, 4.76, 0.78], [2.98, 2.37, 9.03], [6.58, 10.27, 7.82], [7.23, 5.67, 7.92], [8.73, 3.01, 10.41], [0.3, 9.18, 6.68], [0.67, 8.77, 3.58], [9.7, 6.78, 7.1]], "Te": [[7.49, 9.2, 1.32], [7.01, 0.67, 3.31], [9.35, 2.77, 0.81], [3.74, 3.26, 4.94], [4.73, 8.2, 10.35], [7.63, 5.83, 1.39], [3.87, 0.35, 9.85], [10.67, 10.92, 6.95], [10.57, 6.83, 5.5], [2.14, 9.47, 7.07], [9.53, 3.82, 4.3], [10.28, 3.12, 9.2], [2.72, 0.43, 1.97], [6.25, 4.03, 9.79], [11.34, 9.1, 0.75], [5.07, 3.0, 1.23], [7.65, 1.71, 7.42], [6.07, 9.59, 6.14], [4.0, 6.12, 2.71], [6.57, 5.47, 6.16], [1.09, 4.52, 1.16]]}}, "density": {"method": "The volume that VASP's r²SCAN+rVV10 gave after the learned potential's quench.", "known_error": "It was 4% from the measured density (root mean square) in 45 oxide glasses and dense films.", "g_per_cm3": 4.67}, "thermal_conductivity": {"method": "Calculated by the harmonic theory of Allen and Feldman, in r²SCAN+rVV10 without spin, by our plane-wave PAW DFT code. That relaxed the cell's atoms again at its volume, to 0.003 eV/Å, and found its force constants by perturbation theory, at 500 eV and Γ. They were interpolated to 4×4×4 wavevectors, with the long-ranged forces of the Born charges. A mode's diffusivity sums its couplings to the others by the heat flux, and we gave that sum's delta function a Gaussian's standard deviation of 1.1 meV, which is four spacings of the lower half of the modes. The modes have Bose–Einstein statistics, and the structure is frozen at every temperature. Anharmonicity, the long free paths of sound waves, any electrons' heat and a film's interfaces are left out.", "known_error": "It usually reads low, and it failed its check on films. For about 55 bulk oxide glasses at room temperature, it gave a median 0.8 of the measured value, and 0.65 to 1.1 for eight in ten. About a quarter of those were measured as diffusivities, which we multiplied by our own heat capacities. For 19 oxide and nitride films the median was 0.8 too, but that range was 0.5 to 1.6, and it predicted the changes between one laboratory's films no better than assuming none. In–Zn and In–Ga–Zn oxides read 0.45 to 0.75, and no oxide of Hf or Zr could be checked. Other temperatures are nearly unchecked, and the cold values can be much lower still, as Si₃N₄'s was at 100 K.", "at_300_k_w_per_m_k": 0.549, "along_x_y_and_z_at_300_k_w_per_m_k": [0.48, 0.577, 0.591], "by_temperature_w_per_m_k": {"100 K": 0.311, "150 K": 0.404, "200 K": 0.468, "250 K": 0.515, "300 K": 0.549, "400 K": 0.593, "500 K": 0.619, "600 K": 0.634}}, "dielectric_response": {"method": "Perturbation theory in r²SCAN+rVV10 by our DFT code, on a shifted 2×2×2 mesh, with the ions' part from the harmonic modes at Γ. One soft mode can dominate that part in a cell.", "known_error": "These weren't themselves checked against measurements. In 356 oxide cells both constants were a median 2% above those of a method in VASP, whose static constant erred by about 25% against measured oxides. That one was 1.6 to 1.8 times too high for five of nine films with much La or Zr, and only 0.4 to 0.6 of the four highest measured constants, those of Nb₂O₅, SrTa₂O₆, LaLuO₃ and a bismuth borate.", "electronic_dielectric_constant": 3.68, "static_dielectric_constant": 13.2, "mean_born_charges_e": {"Al": 2.96, "Ge": 3.53, "O": -1.96, "Te": 3.97}}, "run_times": ["r²SCAN+rVV10 relaxation, perturbation theory with a field and Allen–Feldman sums in our DFT code (102 atoms): 670 s on 16 vCPUs (AMD EPYC)."]}